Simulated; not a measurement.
{"formula": "Mg2Hf2Pt3", "space_group": "R-3m", "property": "plasma frequency and Fermi velocity", "method": {"name": "r²SCAN", "program": "The DFT code and BoltzTraP2 26.3.1", "known_error": "In our tests on 28 metals, its plasma frequencies missed the measured ones by 13% in the median and were mostly too high, most of all in the magnets Fe and FeSn, at 1.7 and 2.6 times the measured."}, "notes": ["BoltzTraP2 interpolated the bands from 512 irreducible k-points. The sums over the Fermi surface are at 300 K, without spin–orbit coupling. The plasma frequency is Drude's, unscreened. All electrons are taken to have one mean free path λ, which isn't calculated. Correlations that make electrons heavier are left out."], "values": {"plasma_frequency_eV": 2.83, "rms_fermi_velocity_1e5_m_per_s": 4.23, "resistivity_times_mean_free_path_1e-16_ohm_m2": 28.2, "lowest_plasma_frequency_eV": 2.34, "highest_plasma_frequency_eV": 3.05, "resistivity_times_mean_free_path_along_best_axis_1e-16_ohm_m2": 25.0, "resistivity_times_mean_free_path_along_worst_axis_1e-16_ohm_m2": 37.9}, "structure": {"cell": {"a": 4.598, "c": 21.698}, "sites": [["Mg", "6c", 0, 0, 0.1319], ["Hf", "6c", 0, 0, 0.3834], ["Pt", "3a", 0, 0, 0], ["Pt", "6c", 0, 0, 0.2573]], "relaxed_in": "r²SCAN", "starting_structure": "a calculated one from the Alexandria database"}, "ground_state": {"method": "r²SCAN", "program": "dft", "energy_above_hull_meV_per_atom": 54, "magnetic_order": "none"}, "notes_on_the_results": {"notes": ["The plasma frequency is 3.05 eV in the ab plane and 2.34 along c, with a root mean square of 2.83. On their own k-mesh, these sums have 0.32 states per eV and atom at the Fermi level.", "The resistivity times λ is 25.0 × 10⁻¹⁶ Ω m² in the ab plane and 37.9 along c, with a harmonic mean of 28.2."]}, "run_times": {"this_property": ["r²SCAN single point with band energies, 2 runs (7 atoms, 392 k-points): 25 s (bands at 72 k-points) and 38 s (bands at 168 k-points) on 4 vCPUs (Intel Xeon).", "r²SCAN single point with band energies, 3 runs (7 atoms, 392 k-points): from 19 s (bands at 320 k-points) to 29 s (bands at 512 k-points) on 16 vCPUs (Intel Xeon), summing to 68 s.", "BoltzTraP2, band interpolation and Boltzmann transport, 3 runs (7 atoms, 4 bands): from 4 s (168 irreducible k-points) to 5 s (512 irreducible k-points) on 4 vCPUs (AMD EPYC), summing to 14 s.", "Together these used 23 vCPU-minutes."]}}